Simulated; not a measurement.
{"formula": "La2MgIn", "space_group": "P4/mmm", "property": "magnetic ground state among collinear orders", "method": {"name": "r²SCAN", "program": "dft", "known_error": "On metals with no moment on V to Ni or in an f shell in our tests, it told rightly whether a magnet has a net moment or is an antiferromagnet in 4 of 7, gave moments to 7 of 18 that have no magnetic order, and made weak magnets' moments several times too large. Its competing phases and elements may have used any of our builds. Put on one zero, their energies agreed within 0.13 meV per atom in nine of ten, but about one magnetic run in fifty ended in another state."}, "notes": ["The moments are spins alone, and a site's is that within a sphere whose radius is about 0.4 of its atom's shortest bond."], "caution": "Some of these results are doubtful; see the notes after them.", "structure": {"cell": {"a": 5.531, "c": 4.081}, "sites": [["La", "2e", 0, 0.5, 0.5], ["Mg", "1a", 0, 0, 0], ["In", "1c", 0.5, 0.5, 0]], "relaxed_in": "r²SCAN", "starting_structure": "a calculated one from the Open Quantum Materials Database"}, "values": {"magnetic_order": "antiferromagnetic", "kind_of_order_is_decided_in_this_method": false, "net_moment_μB_per_formula_unit": 0.0, "site_moments_μB": {"La": [0.1, -0.1]}}, "ground_state": {"method": "r²SCAN", "program": "dft", "energy_above_hull_meV_per_atom": 26}, "notes_on_the_results": {"notes": ["Its moments are too faint for the states to be ranked, so the kind of order isn't decided.", "Another structure of this formula, one built by analogy with a form of Pr₂MgIn, in space group Fm-3m, lies 15 meV per atom below the crystal.", "Spins are parallel out to 3.91 Å, and opposed in all of the La–La pairs at 4.08 Å and in none at 5.53 Å. The spins form alternating (001) layers, 4.1 Å apart. DFT often gives a metal weak moments that the real one lacks, so this one's may not be real.", "This is the lowest state found from 13 collinear starts. With the two compared states relaxed and with the full k-points, this state lies 14.5 meV per La below the state without moments.", "This order's structure is far from that of the state with which it's compared, and no relaxation from it ended with parallel spins, so their difference needn't be a coupling of the spins."]}}